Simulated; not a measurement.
{"formula": "PbO", "space_group": "P6_3mc", "property": "refractive index and optical absorption", "method": {"name": "r²SCAN+rVV10 by independent particles, moved to HSE06's gap, without excitons, local fields, phonons or spin–orbit coupling", "program": "dft", "known_error": "In our tests on 54 crystals with direct gaps over 1.2 eV, it missed the refractive index measured below the gap by 3% on average, while Abbe numbers were about a quarter too high, and absorption near the edge was often only half the measured."}, "notes": ["Local fields would lower the index and the absorption most for light polarised perpendicular to its layers. In our tests on four layered semiconductors, that index less the one within the layers was 0.2 to 0.6 too high, so a large birefringence may be half the real one, and a small one many times too small or of the wrong sign. If p, d or f levels of Pb form a band edge, spin–orbit coupling mixes them, which can brighten a weak or forbidden transition, though not one that parity forbids.", "The onsets share the error of HSE06's gap. In our tests on 150 semiconductors to which it gave 1 to 4 eV, HSE06 missed the measured gap by 0.3 eV on average, and was up to about 1 eV too narrow in ionic ones.", "The remaining notes are on the crystal's structure and ground state.", "The gap in r²SCAN+rVV10 is typically 20 to 30% too narrow, by our tests."], "caution": "Some of these results are doubtful; see the notes after them.", "structure": {"cell": {"a": 3.982, "c": 12.191}, "sites": [["Pb", "2a", 0, 0, 0], ["Pb", "2b", "1/3", "2/3", 0.2338], ["O", "2a", 0, 0, 0.1843], ["O", "2b", "1/3", "2/3", 0.05]], "relaxed_in": "r²SCAN+rVV10", "starting_structure": "a calculated one from the Alexandria database"}, "values": {"refractive_index_at_long_wavelengths": 2.37, "electronic_permittivity": 5.59, "refractive_index_at_589_nm": 2.52, "birefringence_at_long_wavelengths": 0.003, "birefringence_at_589_nm": 0.002, "abbe_number": null, "onset_of_direct_absorption_at_1_per_μm_eV": 2.96, "onset_above_band_gap_eV": 0.58, "onset_of_direct_absorption_at_10_per_μm_eV": 3.48, "direct_absorption_at_589_nm_per_μm": 0, "efficiency_of_an_ideal_solar_cell_0.5_μm_thick_by_direct_absorption_percent": 4.1}, "measured": ["Measured on PbO (litharge, P4/nmm): refractive index 2.665.", "Measured on PbO (phase not stated): refractive index 2.6 (at 589 nm).", "Measured on PbO (phase not stated): size of the birefringence 0.13.", "Measured on PbO (massicot, Pbcm): size of the birefringence 0.2 (at 671 nm, greatest minus least index, Li light)."], "ground_state": {"method": "r²SCAN+rVV10", "program": "dft", "energy_above_hull_meV_per_atom": 87, "magnetic_order": "none"}, "notes_on_the_results": {"notes": ["Every transition is moved up by 0.60 eV, which makes the least direct gap 2.82 eV, as in HSE06. The band gap in HSE06 is 2.38 eV, and without phonons nothing is absorbed between the two.", "The transition across r²SCAN+rVV10's least direct gap, at M, is weak: its Kane energy 2|p|²/m is 0.09 eV, as a mean over polarisations (0.13 across c and 0.00 along c). The first transition at that point whose mean Kane energy is 1 eV or more lies 0.97 eV higher.", "The polarisations' onsets lie close together: their spread, from where one reaches 1 per μm to where all do, is 0.02 eV.", "Up to 10 eV, the mean ε₂, smoothed by 0.1 eV, has 5 peaks, of which the lowest in energy and the most prominent are 8.3 at 4.5 eV, 7.3 at 5.2 eV, 6.7 at 6.0 eV and 7.0 at 6.8 eV.", "The mean index rises by 0.1412 from 656 to 486 nm, for an Abbe number of 10.8, which doesn't count, since with phonons the crystal would absorb some of that light across its indirect gap.", "Sunlight (AM1.5G) offers 7.8 mA/cm² above the band gap of 2.38 eV, of which a film 500 nm thick on a mirror, with no reflection at its front, absorbs 2.2 by direct transitions. With only the radiative loss of a perfect absorber with that gap, a film's efficiency would be 4.1%. With so indirect a gap a real film also absorbs with a phonon's help, as silicon does, and could be far more efficient.", "The remaining notes are on the crystal's structure and ground state.", "The crystal lies 87 meV per atom above another structure of this formula, a measured one (COD 9012701) in space group P4/nmm."]}, "run_times": {"this_property": ["HSE06 single point with band energies (8 atoms, 72 k-points, bands at 1 k-point): 14 s on 16 vCPUs (AMD EPYC).", "r²SCAN+rVV10 single point with independent-particle optics (8 atoms, 147 k-points, 73 bands, k·p interpolation between the k-points): 25 s on 4 vCPUs (AMD EPYC).", "r²SCAN+rVV10 single point with independent-particle optics (8 atoms, 147 k-points, 1 k-point for the optics, 14 empty bands): 15 s on 4 vCPUs (AMD EPYC).", "Together these used 6.4 vCPU-minutes."]}}